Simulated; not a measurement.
{"formula": "Al2CTe", "space_group": "I-42d", "property": "vacancy", "of": {"defect": "C vacancy", "charge": 0}, "method": {"name": "r²SCAN supercell, relaxed in a fixed cell", "program": "dft", "known_error": "In 25 pure metals the vacancy's energy was 0.3 eV from the measured one on average and up to 1.1 eV off, and five vacancies other than O's in compounds with a gap were 0.2 to 1.1 eV too low; no alloy or metallic compound was checked, and of magnetic compounds only two oxides, whose O vacancies were 0.3 and 0.9 eV too high."}, "notes": ["It is in a supercell of 64 atoms that repeats every 10.9 Å.", "In the compound the chemical potential of C is at most its element's, and wherever it is lower, the vacancy costs less by as much.", "Only the neutral defect was calculated, though in a crystal with a gap a charged one may cost less.", "The values leave out spin–orbit coupling.", "The remaining notes are on the crystal's structure and ground state.", "With spin–orbit coupling a gap in r²SCAN is usually too narrow, so it needn't be nearer the real one than the gap without."], "caution": "Some of these results are doubtful; see the notes after them.", "structure": {"cell": {"a": 5.453, "c": 10.042}, "sites": [["Al", "8d", 0.1352, 0.25, 0.125], ["C", "4a", 0, 0, 0], ["Te", "4b", 0, 0, 0.5]], "relaxed_in": "r²SCAN", "starting_structure": "a calculated one from the Alexandria database"}, "values": {"formation_energy_with_its_atom_put_in_its_element_eV": 2.34, "the_same_with_no_atom_moved_eV": 2.87, "element_as": "graphite (space group P6_3/mmc)", "change_of_net_moment_muB": 0.0}, "ground_state": {"method": "r²SCAN", "program": "dft", "energy_above_hull_meV_per_atom": 103, "magnetic_order": "none"}, "notes_on_the_results": {"notes": ["In the unrelaxed cell, electrons or holes crowd the bands, for which our own rough estimate has taken 0.62 eV off. Without such corrections, relaxing gains 1.14 eV.", "Relaxing moves the nearest atoms: 4 Al by 0.08 Å outwards. The distances that shorten by 0.4 Å or more, to under 3.6 Å, are 2 Al–Al from 3.10 to 2.70 Å.", "The crystal's gap in r²SCAN is 1.08 eV, and the vacancy leaves 2.0 electrons in it, about 0.7 eV above the valence band (from 0.4 to 0.9 eV in this cell).", "A learned potential (PET-OMat) gave DFT its first guess, and found no other low minimum by pushing the atoms around this vacancy. From the undistorted crystal, DFT reached the same energy.", "The remaining notes are on the crystal's structure and ground state.", "Without spin–orbit coupling, a narrow gap in r²SCAN of a compound of Sb, Te, Hg or Tl can be too wide as well as too narrow."]}, "run_times": {"this_property": ["The learned potential PET-OMat, relaxations of a supercell with a vacancy (63 atoms, 1 defect position): 35 s on 16 vCPUs (Intel Xeon).", "r²SCAN relaxation in a fixed cell, 3 runs (9 k-points): from 10 s (63 atoms, 5 steps) to 32 s (63 atoms, 6 steps) on 16 vCPUs, summing to 62 s.", "r²SCAN single point, 6 runs (63 atoms): from 8 s (16 k-points) to 42 s (9 k-points, spin-polarised) on 16 vCPUs, summing to 2.5 min.", "r²SCAN single point, 2 runs (8 atoms): 3 s (72 k-points) and 5 s (128 k-points) on 4 vCPUs (Intel Xeon 6975P-C).", "Together these used 66 vCPU-minutes.", "Its runs, timed or not, include those on the perfect crystal, but not any shared ones behind its element's energy."]}}